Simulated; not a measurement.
{"formula": "Ba6Rh2Ag", "space_group": "P-31m", "property": "Bader charges", "method": {"name": "r²SCAN, with Bader's analysis of the density", "program": "our DFT code", "known_error": "In our tests on over 100 crystals, our DFT code's and VASP's mean charges of an element differed by 0.01 e in the median, and by about 0.3 e at most, in perchlorates, where our DFT code's match a calculation with all the electrons."}, "notes": ["A Bader charge is not an oxidation state: in a salt it's usually smaller, and in an alloy it also counts how the atoms share the space.", "Our own script averages the atoms' charges, and gives any maximum of the density on a bond between two like atoms of a non-metal or metalloid to those atoms.", "Electrons between the atoms, as in an electride, count as an atom's unless the density has a maximum there."], "caution": "The crystal's structure or ground state is in some doubt; see the notes after the results.", "structure": {"cell": {"a": 7.803, "c": 7.649}, "sites": [["Ba", "6k", 0.3513, 0, 0.2239], ["Rh", "2c", "1/3", "2/3", 0], ["Ag", "1b", 0, 0, 0.5]], "relaxed_in": "r²SCAN", "starting_structure": "a calculated one from the Alexandria database"}, "values": {"mean_charges_e": {"Ba": 0.87, "Rh": -1.86, "Ag": -1.42}, "mean_basin_volumes_Å3": {"Ba": 42.9, "Rh": 43.5, "Ag": 56.6}, "electrons_outside_the_atoms_per_formula_unit": 0.06}, "ground_state": {"method": "r²SCAN", "program": "our DFT code", "energy_above_hull_meV_per_atom": 21, "magnetic_order": "ferromagnetic", "kind_of_order_is_decided_in_this_method": false}, "notes_on_the_results": {"notes": ["The density has maxima away from the nuclei, whose 0.06 electrons per formula unit belong to no atom.", "The remaining notes are on the crystal's structure and ground state.", "The magnetic order is undecided, since no order with opposed spins was tried. DFT often gives a metal weak moments that the real one lacks, so this one's may not be real."]}, "run_times": {"this_property": ["Our DFT code, r²SCAN single point with Bader charges (9 atoms, 7×7×7 k-mesh, spin-polarised): 2.1 min on 16 vCPUs (AMD EPYC)."]}}